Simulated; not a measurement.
{"formula": "AmSe2Cl2", "space_group": "C2/m", "property": "one free layer's structure and bands, and the energy to peel it off the crystal", "method": {"name": "r²SCAN+rVV10", "program": "dft", "known_error": "Layers with moments or a Hubbard U are all but untested against measurement, and in our tests of r²SCAN+rVV10 on others its exfoliation energies lay within the wide scatter of measurements for three crystals and 35% under the one measurement for a fourth, and of gapless layers only graphene has been compared, whose work function it put 0.3 eV too low."}, "notes": ["The layer's values leave out spin–orbit coupling.", "The free layer keeps the order of spins that it has within the crystal, though the crystal as a whole is antiferromagnetic, and no other was tried.", "Without a Hubbard U, r²SCAN can turn an insulating oxide or halide with moments into a metal, so the real layer may have a gap.", "With f moments and little or no gap, the free layer can settle with other f orbitals filled than the crystal has, which isn't checked directly, and which probably made an exfoliation energy about 75% too large in one test.", "The shortest contact between the crystal's layers is Se–Se.", "The layer was relaxed with about 14 Å of vacuum between its images, keeping its symmetry, and wasn't tested for distortions or unstable vibrations. Its cell is converged to about 0.3% by its stress, with any steps made between relaxations in fixed cells.", "The space group and the ground state are the bulk crystal's, as are the sizes of the errors in the later notes, though their warnings about the method hold for the layer too.", "The remaining notes are on the crystal's structure and ground state.", "Nearly all the compounds of Am from which the hull is built are copies of like elements' compounds, so a missing competing phase is likelier than usual.", "A partly filled 5f shell has several states in r²SCAN, and a calculation can end in one that is up to 0.1 eV per atom above the lowest, with another gap and another ranking of the magnetic orders. In our tests against measurement, r²SCAN bound trivalent americium too weakly, by about 0.8 eV for each Am atom, and tetravalent by 0.4. So it can make americium divalent where it really isn't.", "The ground state's moments on americium are the spins alone, without the orbital moments that spin–orbit coupling brings. In trivalent americium, the usual kind, the orbital moment cancels the spin, so americium may really have no moment.", "r²SCAN+rVV10 can give a metal moments that are too large, or that the real one lacks, and can choose the wrong order."], "caution": "Some of these results are doubtful; see the notes after them.", "structure": {"free_layer": {"layer_group_in_its_standard_setting": "c2/m11", "cell": {"a": 7.165, "b": 7.779, "gamma": 117.42}, "columns": ["element", "x", "y", "height_Å", "moment_within_its_sphere_μB"], "atoms": [["Am", 0.1744, 0.3488, 0.0, 5.87], ["Am", 0.8256, 0.6512, 0.0, 5.87], ["Se", 0.9918, 0.0, -1.893, -0.05], ["Se", 0.7457, 0.0, -0.501, -0.05], ["Se", 0.2543, 0.0, 0.501, -0.05], ["Se", 0.0082, 0.0, 1.893, -0.05], ["Cl", 0.0716, 0.5629, -1.706, -0.04], ["Cl", 0.5086, 0.4371, -1.706, -0.04], ["Cl", 0.4914, 0.5629, 1.706, -0.04], ["Cl", 0.9284, 0.4371, 1.706, -0.04]], "relaxed_in": "r²SCAN+rVV10"}, "bulk_crystal": {"cell": {"a": 7.005, "b": 14.041, "c": 6.7, "beta": 112.06}, "sites": [["Am", "4g", 0, 0.1702, 0], ["Se", "4i", 0.1095, 0, 0.3077], ["Se", "4i", 0.2938, 0, 0.0957], ["Cl", "8j", 0.2804, 0.2929, 0.2589]], "relaxed_in": "r²SCAN+rVV10", "starting_structure": "a guess, made by putting other elements into another crystal's structure, with its cell estimated from like compounds, by learned potentials and a fit to DFT's volumes"}}, "values": {"exfoliation_energy_meV_per_Å2": 10.2, "exfoliation_energy_meV_per_atom": 50, "exfoliation_energy_from_a_better_stacking_meV_per_Å2": 10.8, "layer_band_gap_eV": 0.0, "layer_gap_of_one_spin_eV": 1.67, "layer_work_function_eV": 5.77, "layer_magnetic_order": "ferromagnetic", "layer_net_moment_μB_per_formula_unit": 6.0, "layer_thickness_between_outermost_nuclei_Å": 3.79, "layer_strain_when_freed_percent": {"least": -1.6, "greatest": 2.3}, "layer_spacing_in_the_crystal_Å": 6.21, "shortest_contact_between_layers_Å": 3.46}, "ground_state": {"method": "r²SCAN+rVV10", "program": "dft", "energy_above_hull_meV_per_atom": 129, "magnetic_order": "antiferromagnetic", "kind_of_order_is_decided_in_this_method": false}, "notes_on_the_results": {"notes": ["By an estimate from runs of rigid layers, the crystal would gain 0.7 meV/Å² by sliding its layers to another stacking.", "The layer's bands touch or nearly do, so in this method any gap is under 0.05 eV.", "Those are one spin's bands, and the other spin has a gap.", "The remaining notes are on the crystal's structure and ground state.", "The magnetic order is undecided, since the lowest states are too close to rank with confidence.", "r²SCAN puts the filled 5f levels of americium too high and the empty ones too low, which can close a gap. Such salts are usually insulators, so the real crystal may well have a gap.", "Spin–orbit coupling takes the ground state's density of states at the Fermi level from 0.35 to 0.60 per eV per atom. So large a change may come from a sharp peak, and is then unreliable."]}, "run_times": {"this_property": ["r²SCAN+rVV10 single point, 10 runs (spin-polarised): from 96 s (10 atoms, 64 k-points, cell with vacuum) to 56 min (20 atoms, 384 k-points) on 16 vCPUs (Intel Xeon), summing to 4.2 h.", "r²SCAN+rVV10 relaxation in a fixed cell, 5 runs (10 atoms, 64 k-points, spin-polarised, cell with vacuum): from 2.8 min (3 steps) to 13 min (8 steps) on 16 vCPUs (Intel Xeon), summing to 37 min.", "r²SCAN+rVV10 single point with band energies, 2 runs (10 atoms, 64 k-points, spin-polarised, cell with vacuum): 82 s (bands at 111 k-points) and 91 s (bands at 101 k-points) on 16 vCPUs (AMD EPYC).", "Together these used 78 vCPU-hours."]}}